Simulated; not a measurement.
{"formula": "CrOF", "space_group": "Cmcm", "property": "electronic permittivity and Born charges", "method": {"name": "HSE06 perturbation theory, with the ions held, on the structure from r²SCAN+U+rVV10 (U = 1 eV on Cr), in its magnetic order", "program": "dft", "known_error": "In our tests of HSE06 on 15 magnetic insulators, beside four in which it gave no value or didn't finish, the electronic permittivity was typically 6% from the measured one, and no crystal's mean error was much over 10%, except in two compounds of Eu, whose values were 20 and 51% too high, but no tested crystal was made of layers or chains."}, "notes": ["The indices and the reflectance, at normal incidence, hold well below the gap and above the vibrations, and the polarisability is by Clausius and Mossotti's relation. A single permittivity is a mean over directions, and the single index and the reflectance follow from the mean electronic permittivity. The principal indices are listed lowest first, and the birefringence is their spread.", "Tensors have x along a and y in the plane of a and b, and a Born tensor is that of the atom at its site's listed position, with a row for each direction of the field.", "The structure's stability wasn't tested in HSE06.", "The remaining notes are on the crystal's structure and ground state.", "In our tests on oxides, the gap in r²SCAN with a U missed measured ones by 0.5 eV on average, and was about as often too wide as too narrow.", "r²SCAN+U+rVV10 can choose the wrong magnetic order, or give one to a crystal that really has none."], "caution": "The crystal's structure or ground state is in some doubt; see the notes after the results.", "structure": {"cell": {"a": 3.878, "b": 13.027, "c": 2.985}, "sites": [["Cr", "4c", 0, 0.1842, 0.25], ["O", "4c", 0, 0.7143, 0.25], ["F", "4c", 0, 0.9103, 0.25]], "relaxed_in": "r²SCAN+U+rVV10 (U = 1 eV on Cr)", "starting_structure": "a calculated one from the Alexandria database"}, "values": {"electronic_permittivity": 3.21, "refractive_index": 1.79, "principal_refractive_indices": [1.519, 1.88, 1.945], "birefringence": 0.426, "reflectance_below_the_gap": 0.08, "electronic_polarisability_Å3_per_formula_unit": 3.82, "electronic_permittivity_tensor": [[3.78, 0, 0], [0, 2.31, 0], [0, 0, 3.53]], "born_charges_e": [{"site": "Cr", "mean": 3.05, "tensor": [[3.53, 0, 0], [0, 1.81, 0], [0, 0, 3.8]]}, {"site": "O", "mean": -1.94, "tensor": [[-3.07, 0, 0], [0, -0.79, 0], [0, 0, -1.96]]}, {"site": "F", "mean": -1.1, "tensor": [[-0.45, 0, 0], [0, -1.02, 0], [0, 0, -1.83]]}]}, "ground_state": {"method": "r²SCAN+U+rVV10", "program": "dft", "energy_above_hull_meV_per_atom": 72, "magnetic_order": "ferromagnetic", "kind_of_order_is_decided_in_this_method": false}, "notes_on_the_results": {"notes": ["Light that passes straight through the layers has indices of 1.880 and 1.945, which differ by 0.065.", "The remaining notes are on the crystal's structure and ground state.", "Another structure of this formula, one from the Materials Project in space group Pmmn, lies 29 meV per atom below the crystal.", "The magnetic order is undecided, since the lowest states are too close to rank with confidence."]}, "run_times": {"this_property": ["HSE06 single point (6 atoms, 60 k-points, spin-polarised): 9 s on 16 vCPUs (AMD EPYC).", "HSE06 DFPT permittivity and Born charges with their ground state (6 atoms, 60 k-points, further k-points of its own for the field's response, spin-polarised): 2.5 min on 16 vCPUs (AMD EPYC).", "Together these used 42 vCPU-minutes."]}}